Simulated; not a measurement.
{"property": "binding of a point defect to a dislocation", "host": "SiC", "host_structure": "zinc-blende", "dislocation": "Lomer edge dislocation", "burgers_vector": "1/2⟨110⟩, 3.08 Å long", "line": "⟨110⟩", "glide_plane": "{001}", "core": "Si core", "form": "5/7 ring (rings as seen along the line)", "defect": "interstitial N", "series": ["Interstitials at the Lomer edge dislocation (Si core) in 3C-SiC, by defect", "Interstitial N at the dislocations of 3C-SiC, by dislocation"], "definition": "The defect's energy in the perfect crystal less that at its best place found at the core, each over the same cell without it, so that a positive value means attraction. The defect is defined by the atoms added and removed, and may take any shape. The main value has the Fermi level at the middle of each method's own gap, and on each side the charge that HSE06 makes stable there, among those found. The cores' own bands keep their filling.", "cell": "A periodic cell of 560 atoms, 12.3 Å long along the line, has two straight dislocations of opposite sign. Each lies 15 Å from the nearest other, and the cell was strained to cancel its mean stress, except along the line. The two cores are chemically unlike. One dislocation takes the defect.", "method": "Plane-wave PAW DFT in our DFT code, at 0 K, with no vibrations or spin–orbit coupling. Every run has a cutoff of 330 eV (the middle of its fade, and below the program's default for many elements) and Gaussian smearing of 0.01 eV. r²SCAN relaxed the structures, at its own lattice. The values in HSE06 and a dielectric-dependent r²SCAN hybrid (15.3% exact exchange, which is 1/ε∞ in r²SCAN) are single points on those. Each supercell's energy follows our DFT code's search for lower electronic states, magnetic ones included. The reference is a perfect supercell of 576 atoms with the same length along the line. Forces are under 0.02 eV/Å, at the k-point (¼, ¼, ¼). Charged cells have Kumagai and Oba's correction, with r²SCAN's static permittivity (a mean of 9.8), and the two cells are aligned by the potential at the atoms farthest from the cores. A charge counts only where our own test finds its carriers bound to the defect, and not spread through the cell or along a core. A carrier that only a hybrid's own relaxation would trap is missed.", "search": "At the core the learned potential PET-MAD made 88 relaxations, from unlike hollows and other places and from random leaps. At each charge of the main search another learned potential relaxed 68 starts. In 288 more in all, the interstitial had changed places with a near atom. DFT relaxed 25 structures: the lowest of those, and at other charges its own lowest and some with a bond opened. The perfect crystal was searched likewise, with 14 in DFT.", "known_errors": "This kind of calculation missed its small check against measurements. In Si, r²SCAN binds neutral O 44% and neutral B 90% more strongly than measured, and neutral Au 53% more weakly, though measurements average over sites. A weaker check of sites, mostly against images of nitride alloys, passed with 9 of 10: in eight cases in GaN, AlN and diamond (four from one experiment) r²SCAN puts the solute on the observed side of the core, as its size alone would, and in GaN it picks the dislocation that gathers more Al, but not the one that gathers more Mg. Binding energies in other hosts, and the charge levels, are unchecked. In 15 repeats, a cell with 1.8 times the atoms changed r²SCAN's binding by 0.025 eV (3%) on average, and by up to 0.08 eV (20%) for a charged dopant in GaAs. In 5, a longer line changed it by 0.016 eV (1%) on average. In 29 random cases, two searches from different seeds, one twice as wide and neither with exchanges of atoms, gave main values within 0.05 eV in 25. For a vacancy and an interstitial in SiC they differed by 0.6 and 0.7 eV (19 and 66%). In 6 cases the energy at some charge differed by over 0.1 eV, so the other charges and the levels are less sure. On 67 bindings in 14 semiconductors, r²SCAN in VASP differed by 0.024 eV (2%) on average, and at most by 0.18 eV (43%), for Cu in InP. That leaves out five in which VASP ended in another spin state, and those in which it gave no value. In 58 tests of r²SCAN, PBEsol and RPBE on small cells, these settings gave forces within 0.5% of those at 600 eV with the default cores.", "doubts": ["Some of these results are doubtful; see the notes after them."], "charge": {"at_the_core": 2, "in_the_perfect_crystal": 1}, "binding_energy_eV": {"r²SCAN": 4.26, "HSE06": 4.32, "dielectric-dependent r²SCAN hybrid": 4.41}, "agreement": "All find attraction. They span 0.15 eV, or 3% of their mean size.", "by_charge": {"+3": {"r²SCAN at the core": "4 Si at 1.81–1.88 Å, 0.0 μB", "r²SCAN in the perfect crystal": "4 Si at 1.87–1.92 Å, 0.0 μB", "binding_eV": {"r²SCAN": 4.24, "HSE06": 4.36}}, "+2": {"r²SCAN at the core": "4 Si at 1.81–1.89 Å, 1.0 μB", "r²SCAN in the perfect crystal": "4 Si at 1.88–1.92 Å, 1.0 μB", "binding_eV": {"r²SCAN": 4.54, "HSE06": 4.53}}, "+1": {"r²SCAN at the core": "4 Si at 1.80–1.91 Å, 0.0 μB", "r²SCAN in the perfect crystal": "1 C + 2 Si at 1.32–1.76 Å, 0.0 μB", "binding_eV": {"r²SCAN": 4.39, "HSE06": 4.31}}, "0": {"r²SCAN at the core": "1 C + 1 Si at 1.37–1.70 Å, 1.0 μB", "r²SCAN in the perfect crystal": "1 C + 2 Si at 1.39–1.70 Å, 1.0 μB", "binding_eV": {"r²SCAN": 3.98, "HSE06": 3.97}}, "−1": {"r²SCAN at the core": "1 C + 1 Si at 1.41–1.64 Å, 0.0 μB", "r²SCAN in the perfect crystal": "1 C + 2 Si at 1.42–1.77 Å, 0.0 μB, and metastable, as freeing carriers to a band gains 0.08 eV"}, "−3": {"r²SCAN at the core": "leaves electrons in a band", "r²SCAN in the perfect crystal": "not calculated"}}, "charge_levels": {"about": "Transitions between the charges that count, in eV above the perfect crystal's valence edge, so with no shallow, hydrogen-like ones. HSE06 has only the charges that r²SCAN makes stable in or near its gap, at the core or in the crystal. The core's are given only within the window in which the clean core stays neutral, as judged by the clean array's bands and by opening a bond to trap two carriers.", "r²SCAN": {"crystal's_gap": 1.72, "in_the_perfect_crystal": {"+3/+2": 0.5, "+2/+1": 0.58, "+1/0": 0.74}, "window": [0.34, 1.66], "at_the_core": {"+2/+1": 0.74, "+1/0": 1.14, "0/−1": 1.38}, "binding_eV_with_the_Fermi_level_at_the_window's_ends": [4.38, 4.26]}, "HSE06": {"crystal's_gap": 2.23, "in_the_perfect_crystal": {"+3/+2": 0.84, "+2/+1": 0.9, "+1/0": 1.12, "0/−1": 2.2}, "window": [0.34, 2.18], "at_the_core": {"+3/+2": 0.67, "+2/+1": 1.12, "+1/0": 1.46, "0/−1": 1.81}, "binding_eV_with_the_Fermi_level_at_the_window's_ends": [4.36, 4.34]}}, "by_place": {"about": "r²SCAN's binding at each unlike place that it relaxed, with the charge −1 there and in the perfect crystal. ", "columns": ["x from the core's middle (Å)", "y", "the clean site's volume (% over the crystal's)", "nearest atoms", "binding (eV)"], "rows": [[0.6, 0.4, 13.8, "1 C + 1 Si at 1.41–1.64 Å", 4.41], [0.0, -1.2, 3.2, "2 Si at 1.63 Å", 3.55], [0.0, 1.9, 16.4, "1 C + 2 Si at 1.49–1.72 Å", 2.9]]}, "structures_in_r²SCAN": {"about": "Of the main states. Atoms are given in Å from the guest, with z along the line, and at the core y normal to {001}. The crystal's nearest neighbours are 1.89 Å apart. An interstitial's clean site is the six nearest atoms of the clean cell. A Löwdin charge depends on its basis, and suits only a comparison of the two places.", "clean_core": {"period_ang": 3.08, "in_6.16_ang_of_line": {"rings_of_3_4_5_or_7_atoms": {"5": 4, "7": 4}, "atoms_without_their_four_usual_neighbours": {"Si bonded to 3 C and 1 Si": 4}}, "shortest_and_longest_bonds_ang": {"Si–C": [1.8, 2.18], "Si–Si": [2.3, 2.3]}, "least_and_greatest_bond_angle_deg": [97, 129]}, "at_the_core": {"ang_from_the_core's_middle": 3.5, "side": "the extra half-plane's (compressed)", "clean_site's_Voronoi_volume_percent_over_the_crystal's": -1.3, "electron's_potential_energy_at_the_clean_site_over_the_far_atoms'_eV": 0.52, "nearest_atoms": "4 Si at 1.81–1.89 Å", "host_atoms_that_moved_over_0.3_bonds": 2, "Lowdin_charge_e": -0.87, "moment_added_to_the_cell_muB": 1.0, "guest's_Hirshfeld_moment_muB": 0.01, "charge_correction_eV": 0.36, "atoms": ["N 0.00 0.00 0.00", "Si -1.43 -1.11 0.00", "Si 1.53 -0.96 0.00", "Si -0.27 1.03 1.55", "Si -0.25 1.04 -1.55", "C -2.81 0.04 -0.01", "C 2.84 0.28 0.02", "C -1.41 -2.08 1.53", "C -1.40 -2.08 -1.54", "C 1.02 2.33 -1.48", "C 1.58 -1.98 -1.53", "C 1.58 -1.98 1.53", "C 0.88 2.42 1.53", "C 0.01 0.02 3.06", "C 0.01 0.02 -3.07", "Si -2.57 1.04 1.54", "Si -2.57 1.06 -1.55", "Si 2.62 1.38 1.55", "Si 2.68 1.34 -1.52"]}, "in_the_perfect_crystal": {"nearest_atoms": "1 C + 2 Si at 1.32–1.76 Å", "host_atoms_that_moved_over_0.3_bonds": 1, "Lowdin_charge_e": -0.62, "moment_added_to_the_cell_muB": 0.0, "guest's_Hirshfeld_moment_muB": 0.11, "charge_correction_eV": 0.1, "atoms": ["N 0.00 0.00 0.00", "C 1.08 -0.76 0.00", "Si -0.48 0.38 1.65", "Si -0.52 0.32 -1.65", "Si 0.67 -2.55 -0.05", "Si 2.63 0.21 0.05", "C -0.36 2.16 -1.56", "C -2.16 -0.38 1.56", "C -0.36 2.21 1.59", "C -2.20 -0.40 -1.59", "Si -1.23 2.78 0.01", "Si -3.04 0.24 -0.01", "C 0.55 -0.41 -3.02", "C 0.57 -0.39 3.02", "C -1.17 -2.91 -0.02", "C 2.35 2.07 0.02"]}}, "notes_on_the_results": {"doubts": ["Atoms over two bonds from the defect moved by up to 2.6 Å, so the core has shifted or been rebuilt, and the value holds for one defect in each 12 Å of line.", "So whatever happens over about 5 Å from a core may owe more to the cell than to a lone dislocation."]}, "run_times": ["r²SCAN relaxation of the host alone in the dipole's cell, with a search for lower electronic states, in our DFT code (560 atoms): 261 s on 16 vCPUs (AMD EPYC).", "a search of a defect's sites and shapes, with the learned potential PET-MAD, 2 runs (560 to 576 atoms): 389 to 570 s each on 16 vCPUs (AMD EPYC, Intel Xeon).", "r²SCAN relaxation of the defect in the dipole's cell, with a search for lower electronic states, in our DFT code, 25 runs (561 atoms): 18 to 133 s each on one H100.", "relaxations with a learned potential, and not DFT, 22 runs (561 to 577 atoms): 9 to 38 s each on one shared H100.", "r²SCAN relaxation of the host after the guest has left, in the dipole's cell, with a search for lower electronic states, in our DFT code, 6 runs (560 atoms): 28 to 71 s each on one H100.", "HSE06 single point of the defect in the dipole's cell, with a search for lower electronic states, in our DFT code, 5 runs (561 atoms): 29 to 44 s each on one H100.", "HSE06 single point of the host alone in the dipole's cell, with a search for lower electronic states, in our DFT code (560 atoms): 32 s on one H100.", "r²SCAN relaxation of carriers that the clean core traps, in the dipole's cell, with a search for lower electronic states, in our DFT code, 2 runs (560 atoms): 277 to 365 s each on 16 vCPUs (AMD EPYC).", "dielectric-dependent r²SCAN hybrid single point of the defect in the dipole's cell, with a search for lower electronic states, in our DFT code (561 atoms): 40 s on one H100.", "dielectric-dependent r²SCAN hybrid single point of the host alone in the dipole's cell, with a search for lower electronic states, in our DFT code (560 atoms): 39 s on one H200.", "r²SCAN relaxation of the host alone in the perfect supercell, with a search for lower electronic states, in our DFT code (576 atoms): 245 s on 16 vCPUs (AMD EPYC).", "r²SCAN relaxation of the defect in the perfect supercell, with a search for lower electronic states, in our DFT code, 14 runs (577 atoms): 19 to 108 s each on one H100.", "HSE06 single point of the defect in the perfect supercell, with a search for lower electronic states, in our DFT code, 5 runs (577 atoms): 30 to 57 s each on one H100.", "HSE06 single point of the host alone in the perfect supercell, with a search for lower electronic states, in our DFT code (576 atoms): 29 s on one H200.", "dielectric-dependent r²SCAN hybrid single point of the defect in the perfect supercell, with a search for lower electronic states, in our DFT code (577 atoms): 72 s on one H100.", "dielectric-dependent r²SCAN hybrid single point of the host alone in the perfect supercell, with a search for lower electronic states, in our DFT code (576 atoms): 36 s on one H200."]}